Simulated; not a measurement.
{"formula": "In3GaP4", "space_group": "P-43m", "property": "electric field gradients and quadrupole couplings", "method": {"name": "r²SCAN", "program": "dft", "known_error": "In our tests on 74 crystals, 83 quadrupole couplings of various elements lay typically 10% from the measured ones, and within 25% four times in five, though small ones can be far off."}, "notes": ["The gradients are for atoms at rest. Vzz is the tensor's principal value of largest size. A coupling is the size of eQVzz/h, for the isotope's tabulated quadrupole moment Q (Stone, IAEA, INDC(NDS)-0833, 2021).", "Spin–orbit coupling is left out, which can move the gradients at and beside In. In our tests it moved some heavy elements' by next to nothing, and Bi's in Bi₂Se₃ by over half.", "The remaining notes are on the crystal's structure and ground state.", "The gap in r²SCAN is typically 20 to 30% too narrow, by our tests."], "values": {"sites": {"In": {"Vzz_1e21_V_per_m2": 3.38, "asymmetry": 0.0, "Vzz_axis": "along ⟨100⟩", "isotope": "115In", "quadrupole_coupling_size_MHz": 63.1, "highest_NQR_line_MHz": 10.5}, "Ga": {"Vzz_1e21_V_per_m2": 0.0}, "P": {"Vzz_1e21_V_per_m2": 1.19, "asymmetry": 0.0}}}, "structure": {"cell": {"a": 5.793}, "sites": [["In", "3c", 0, 0.5, 0.5], ["Ga", "1a", 0, 0, 0], ["P", "4e", 0.2388, 0.2388, 0.2388]], "relaxed_in": "r²SCAN", "starting_structure": "a calculated one from the Alexandria database"}, "ground_state": {"method": "r²SCAN", "program": "dft", "energy_above_hull_meV_per_atom": 19, "magnetic_order": "none"}, "notes_on_the_results": {"notes": ["By Löwdin's projections, In's p orbital along the axis of Vzz holds 0.54 electrons, and the two across it 0.57 each on average. These counts move charge from anions to cations, so they compare only between sites with like neighbours, and to about 0.03 electron. So small an imbalance says little about the gradient."]}, "run_times": {"this_property": ["r²SCAN single point with electric field gradients (8 atoms, 256 k-points): 9 s on 4 vCPUs (Intel Xeon).", "r²SCAN single point (8 atoms, 256 k-points): 10 s on 4 vCPUs (Intel Xeon).", "Together these used 76 vCPU-seconds."]}}